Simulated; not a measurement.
{"formula": "Cs6Cr2O7", "space_group": "P2_1/c", "property": "electronic permittivity and Born charges", "method": {"name": "HSE06 perturbation theory, with the ions held, on the structure from r²SCAN+U (U = 1 eV on Cr), in its magnetic order", "program": "dft", "known_error": "In our tests of HSE06 on 15 magnetic insulators, beside four in which it gave no value or didn't finish, the electronic permittivity was typically 6% from the measured one, and no crystal's mean error was much over 10%, except in two compounds of Eu, whose values were 20 and 51% too high."}, "notes": ["The indices and the reflectance, at normal incidence, hold well below the gap and above the vibrations, and the polarisability is by Clausius and Mossotti's relation. A single permittivity is a mean over directions, and the single index and the reflectance follow from the mean electronic permittivity. The principal indices are listed lowest first, and the birefringence is their spread.", "Tensors have x along a and y in the plane of a and b, and a Born tensor is that of the atom at its site's listed position, with a row for each direction of the field. An element's sites are numbered in the structure's order.", "The structure's stability wasn't tested in HSE06.", "The remaining notes are on the crystal's structure and ground state.", "In our tests on oxides, the gap in r²SCAN with a U missed measured ones by 0.5 eV on average, and was about as often too wide as too narrow.", "r²SCAN+U can choose the wrong magnetic order, or give one to a crystal that really has none."], "structure": {"cell": {"a": 7.238, "b": 9.807, "c": 12.167, "beta": 125.62}, "sites": [["Cs", "4e", 0.0993, 0.215, 0.2204], ["Cs", "4e", 0.2967, 0.5263, 0.0494], ["Cs", "4e", 0.4595, 0.145, 0.0846], ["Cr", "4e", 0.1719, 0.6331, 0.6274], ["O", "2a", 0, 0, 0], ["O", "4e", 0.0012, 0.7189, 0.0687], ["O", "4e", 0.2313, 0.5828, 0.7835], ["O", "4e", 0.4228, 0.6598, 0.6386]], "relaxed_in": "r²SCAN+U (U = 1 eV on Cr)", "starting_structure": "a calculated one from the Materials Project"}, "values": {"electronic_permittivity": 3.15, "refractive_index": 1.78, "principal_refractive_indices": [1.77, 1.776, 1.78], "birefringence": 0.01, "reflectance_below_the_gap": 0.078, "electronic_polarisability_Å3_per_formula_unit": 35.0, "electronic_permittivity_tensor": [[3.15, 0, 0.02], [0, 3.15, 0], [0.02, 0, 3.16]], "born_charges_e": [{"site": "Cs1", "mean": 1.36, "tensor": [[1.45, -0.18, -0.15], [-0.22, 1.31, 0.18], [-0.23, 0.22, 1.31]]}, {"site": "Cs2", "mean": 1.42, "tensor": [[1.24, -0.12, 0.07], [-0.14, 1.62, 0.03], [0.09, -0.03, 1.4]]}, {"site": "Cs3", "mean": 1.34, "tensor": [[1.47, 0.2, 0.08], [0.18, 1.33, 0.11], [0.14, 0.09, 1.22]]}, {"site": "Cr", "mean": 3.42, "tensor": [[3.37, 0.02, 0.06], [0.05, 3.31, 0.05], [0, -0.01, 3.57]]}, {"site": "O1", "mean": -2.27, "tensor": [[-1.26, 0.36, -0.48], [0.36, -2.86, 1.44], [-0.49, 1.32, -2.68]]}, {"site": "O2", "mean": -2.15, "tensor": [[-1.97, -0.6, -0.34], [-0.69, -2.76, -0.53], [-0.3, -0.43, -1.72]]}, {"site": "O3", "mean": -2.15, "tensor": [[-1.66, -0.17, 0.59], [-0.14, -1.75, 0.44], [0.68, 0.49, -3.04]]}, {"site": "O4", "mean": -2.1, "tensor": [[-3.28, -0.29, -0.08], [-0.34, -1.63, -0.14], [-0.14, -0.12, -1.39]]}]}, "ground_state": {"method": "r²SCAN+U", "program": "dft", "energy_above_hull_meV_per_atom": 0, "magnetic_order": "antiferromagnetic"}, "run_times": {"this_property": ["HSE06 single point (30 atoms, 8 k-points, spin-polarised): 15 min on 16 vCPUs (AMD EPYC).", "HSE06 DFPT permittivity and Born charges with their ground state (30 atoms, 8 k-points, further k-points of its own for the field's response, spin-polarised): 18 min on 32 vCPUs (Intel Xeon).", "Together these used 14 vCPU-hours."]}}